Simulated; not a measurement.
{"formula": "DyHg2", "space_group": "P6/mmm", "property": "Bader charges", "method": {"name": "r²SCAN, with Bader's analysis of the density", "program": "our DFT code", "known_error": "In our tests on ten compounds of lanthanides with 4f in the core, our DFT code's charge on the lanthanide was 0.03 to 0.08 e higher than VASP's, and no other element's differed by more."}, "notes": ["A Bader charge is not an oxidation state: in a salt it's usually smaller, and in an alloy it also counts how the atoms share the space.", "Our own script averages the atoms' charges, and gives any maximum of the density on a bond between two like atoms of a non-metal or metalloid to those atoms.", "Electrons between the atoms, as in an electride, count as an atom's unless the density has a maximum there.", "The values leave out spin–orbit coupling.", "The remaining notes are on the crystal's structure and ground state.", "Dy is calculated as trivalent, with its 4f electrons held in the core, so their moment and levels are left out. Its PAW file is pslibrary's, regenerated with an added f projector that was set by agreement with VASP.", "The ground state's values with spin–orbit coupling are our DFT code's without it, plus the changes that VASP finds in r²SCAN, since our DFT code can't add it with our PAW files that hold 4f electrons in the core."], "caution": "The crystal's structure or ground state is in some doubt; see the notes after the results.", "values": {"mean_charges_e": {"Dy": 1.56, "Hg": -0.78}, "mean_basin_volumes_Å3": {"Dy": 18.2, "Hg": 26.3}}, "structure": {"cell": {"a": 4.861, "c": 3.455}, "sites": [["Dy", "1a", 0, 0, 0], ["Hg", "2d", "1/3", "2/3", 0.5]], "relaxed_in": "r²SCAN", "starting_structure": "a measured one from the Crystallography Open Database"}, "ground_state": {"method": "r²SCAN", "program": "our DFT code", "energy_above_hull_meV_per_atom": 13, "magnetic_order_without_4f_moments": "ferromagnetic"}, "notes_on_the_results": {"notes": ["The remaining notes are on the crystal's structure and ground state.", "Learned potentials relaxed some other structures of this formula and put them higher, and DFT didn't calculate them, so one may still be lower.", "DFT often gives a metal weak moments, outside its 4f shells, that the real one lacks, so this one's may not be real."]}, "run_times": {"this_property": ["Our DFT code, r²SCAN single point with Bader charges (3 atoms, 3,724 k-points, spin-polarised): 75 s on 4 vCPUs (Intel Xeon)."]}}